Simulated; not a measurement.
{"formula": "K8SnSb4", "space_group": "Fd-3m", "property": "lattice thermal conductivity", "of": {"temperature_K": 300}, "method": {"name": "the phonons' Boltzmann equation with three-phonon, four-phonon and isotope scattering, and wave-like tunnelling between branches, on forces from r²SCAN+rVV10", "program": "The DFT code, phono3py 4.13 and FourPhonon 1.3, with our own scripts for the force constants", "known_error": "In our test of r²SCAN near 300 K on 44 crystals that are bonded in three dimensions, it lay typically 13% above single crystals' measured values and 50% above polycrystals', and one in ten was off by a factor of 2."}, "notes": ["The conductivity is a mean over directions, for the perfect lattice as it is at 0 K, whether or not that survives to this temperature.", "The force constants were fitted to the forces in 30 randomly displaced supercells, with Born charges found by perturbation theory with r²SCAN.", "The strongest bonds set the cubic forces' share, which says little of a loosely held atom.", "The carriers' medians are weighted by the heat that each mode carries, and that of the free path needn't be the product of the other two. These medians follow whichever modes still carry the heat, so more scattering can raise them.", "Branches are counted from the lowest at each wavevector.", "The phonons' mesh has 343 wavevectors, and a listed mode's share of the heat is that of all its equivalent wavevectors together. The modes nearest Γ also stand for the longer waves that the mesh misses, so their shares, and those of the lowest frequencies, depend on the mesh.", "Tunnelling between branches is in the conductivity, and is left out of the shares of the heat and of the medians.", "An element's sites are numbered in the order in which the structure lists them.", "Wavevectors q are in the reciprocal axes of the conventional cell.", "The values leave out spin–orbit coupling.", "The remaining notes are on the crystal's structure and ground state.", "With spin–orbit coupling a gap in r²SCAN+rVV10 is usually too narrow, so it needn't be nearer the real one than the gap without."], "caution": "The crystal's structure or ground state is in some doubt; see the notes after the results.", "values": {"conductivity_W_per_m_K": 0.86, "isotopically_pure_conductivity_W_per_m_K": 0.86, "conductivity_in_100_nm_grains_W_per_m_K": 0.64, "frequency_below_which_heat_is_carried_in_100_nm_grains_cm-1": {"50%": 27, "90%": 84}, "percent_of_heat_by_the_lowest_three_branches_in_100_nm_grains": 66, "lattice_thermal_diffusivity_mm2_per_s": 0.87, "isochoric_heat_capacity_MJ_per_m3_K": 0.99, "heat_carriers": {"median_free_path_nm": 29, "median_speed_km_per_s": 1.6, "median_lifetime_ps": 15, "percent_of_heat_capacity_that_carries_half_the_heat": 0.66}, "frequency_below_which_heat_is_carried_cm-1": {"50%": 23, "90%": 74}, "percent_of_heat_by_frequency_cm-1": {"0 to 10": 12, "10 to 20": 31, "20 to 30": 23, "30 to 40": 9, "40 to 50": 5, "50 to 60": 5, "60 to 70": 4, "70 to 80": 3, "80 to 90": 2, "90 to 100": 2, "over 100": 4}, "percent_of_heat_by_branch": {"1": 24, "2": 26, "3": 26, "4": 1, "5": 2, "6": 1, "7 to 78": 21}, "modes_that_carry_the_most_heat": [{"branch": 3, "at": "q = (1/7, 1/7, 1/7)", "equivalent_wavevectors": 8, "frequency_cm-1": 16, "speed_km_per_s": 3.1, "lifetime_ps": 33, "percent_of_heat": 7.3}, {"branch": 1, "at": "q = (1/7, 1/7, 1/7)", "equivalent_wavevectors": 8, "frequency_cm-1": 8, "speed_km_per_s": 1.6, "lifetime_ps": 100, "percent_of_heat": 6.0}, {"branch": 2, "at": "q = (1/7, 1/7, 1/7)", "equivalent_wavevectors": 8, "frequency_cm-1": 8, "speed_km_per_s": 1.6, "lifetime_ps": 100, "percent_of_heat": 6.0}, {"branch": 3, "at": "q = (2/7, 0, 0)", "equivalent_wavevectors": 6, "frequency_cm-1": 17, "speed_km_per_s": 2.8, "lifetime_ps": 40, "percent_of_heat": 5.0}, {"branch": 3, "at": "q = (3/7, 1/7, 1/7)", "equivalent_wavevectors": 24, "frequency_cm-1": 28, "speed_km_per_s": 2.6, "lifetime_ps": 13, "percent_of_heat": 4.2}, {"branch": 1, "at": "q = (3/7, 1/7, 1/7)", "equivalent_wavevectors": 24, "frequency_cm-1": 17, "speed_km_per_s": 1.8, "lifetime_ps": 22, "percent_of_heat": 3.6}, {"branch": 3, "at": "q = (2/7, 2/7, 0)", "equivalent_wavevectors": 12, "frequency_cm-1": 25, "speed_km_per_s": 2.6, "lifetime_ps": 18, "percent_of_heat": 3.3}, {"branch": 1, "at": "q = (2/7, 2/7, 0)", "equivalent_wavevectors": 12, "frequency_cm-1": 12, "speed_km_per_s": 1.5, "lifetime_ps": 49, "percent_of_heat": 2.8}], "heat_capacity_weighted_anharmonic_linewidth_percent_of_frequency": 2.1, "cubic_forces_at_classical_thermal_displacements_percent_of_harmonic": 26, "four_phonon_percent_of_heat_carrying_phonons_scattering": 7, "tunnelling_percent_of_conductivity": 17}, "structure": {"origin_choice": 2, "cell": {"a": 16.224}, "sites": [["K", "16c", 0, 0, 0], ["K", "48f", 0.3986, 0.125, 0.125], ["Sn", "8a", 0.125, 0.125, 0.125], ["Sb", "32e", 0.2283, 0.2283, 0.2283]], "relaxed_in": "r²SCAN+rVV10", "starting_structure": "a measured one from the Crystallography Open Database"}, "ground_state": {"method": "r²SCAN+rVV10", "program": "dft", "energy_above_hull_meV_per_atom": 0, "magnetic_order": "none"}, "notes_on_the_results": {"notes": ["The conductivity would be 8% higher without four-phonon scattering, and unchanged in the relaxation-time approximation.", "Our own correction for the longest sound waves, which phono3py's mesh samples poorly, gives 12% of the conductivity.", "The grains' walls are taken to scatter every phonon. The conductivity in grains includes 0.15 W/(m K) of tunnelling, which was calculated again with the walls' scattering added to the modes' widths.", "Tunnelling isn't calculated again for the mean values without four-phonon scattering and with one isotope of each element, but is held at 0.15 W/(m K).", "By the fitted force constants, the lowest optical mode at Γ is 50 cm⁻¹, with 64% of its kinetic energy on Sb and 36% on K (36% on K2); and the lowest mode of the waves that double the cell, at L, is 22 cm⁻¹, moving the atoms mostly across the wavevector, with 56% of its kinetic energy on Sb, 29% on K (20% on K2) and 15% on Sn. Under 40 cm⁻¹ the fit can be off by tens of cm⁻¹, and can hide a weak instability. A mode can be low because its atoms are heavy, so these shares needn't show which atom is held most loosely.", "A separate calculation of its harmonic spectrum, by frozen waves, found no imaginary mode at its own wavevectors.", "The remaining notes are on the crystal's structure and ground state.", "The ground state's band edges weren't searched for again with spin–orbit coupling, so its gap with that may be too wide.", "In r²SCAN+rVV10, a gap as narrow as this crystal's is often half the real one, or less."]}, "run_times": {"this_property": ["Drawing of randomly displaced supercells: 1 s on 4 vCPUs (AMD EPYC).", "r²SCAN+rVV10 single point, 34 runs: from 73 s (78 atoms, 12 k-points) to 4.2 min (130 atoms, 12 k-points) on 16 vCPUs (AMD EPYC), summing to 71 min.", "r²SCAN DFPT permittivity and Born charges with their ground state (26 atoms, 4×4×4 k-mesh, further k-points of its own for the field's response): 82 s on 16 vCPUs (AMD EPYC).", "phono3py and FourPhonon, phonon Boltzmann transport with three-phonon scattering and randomly sampled four-phonon processes, after a fit of force constants to given forces (26 atoms, 343 three-phonon q-points): 5.0 min on 16 vCPUs (AMD EPYC).", "Together these used 21 vCPU-hours."]}}